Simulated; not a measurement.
{"formula": "AgZnVO4", "space_group": "I-4", "property": "point defect", "of": {"defect": "interstitial H"}, "method": {"name": "r²SCAN supercell at one k-point, searched from several starting structures in PBEsol, corrected for its size, and set against HSE06's band edges", "program": "VASP 6.6.1, with our DFT code for the band edges and the permittivity, and pydefect 0.10.1 for the correction"}, "notes": ["Charges from +1 to −1 were calculated, in a supercell of 56 atoms whose images lie 10.2 Å apart. There, at one mean-value k-point, away from Γ, VASP relaxed eleven defect structures with PBEsol, and then, with r²SCAN, the best at each charge that the defect held. A relaxation stops, often at its first step in the second functional, once it is predicted to gain under 4 meV more in the first or 8 meV in the second, and that gain is counted. One that runs out of steps may have up to 50 meV left. The size correction (after Kumagai and Oba) uses a static permittivity of 7.2 to 9.7 by axis.", "The remaining notes are on the crystal's structure and ground state.", "r²SCAN puts Cu's and Ag's filled d levels too high, so such a compound's gap is typically 0.8 to 1.5 eV too narrow, and can close."], "values": {"host_band_gap_eV": 3.77, "stable_charges": [1, 0, -1], "transition_levels": [{"charges": "+1/0", "above_valence_band_eV": 2.7, "below_conduction_band_eV": 1.07}, {"charges": "0/-1", "above_valence_band_eV": 3.42, "below_conduction_band_eV": 0.34}], "formation_energy_with_fermi_level_at_valence_band_top_eV": {"+1": -0.73, "0": 1.96, "-1": 5.39}, "formation_energy_with_fermi_level_in_mid_gap_eV": 1.15, "growth_for_these_energies": {"chemical_potentials_from_elements_at_0_K_eV": {"H": -1.37}, "in_equilibrium_with": ["the phases into which the crystal would decompose, in its place", "elemental Ag", "solid Ag₃VO₄ from the Materials Project", "solid Zn₃V₂O₈ from the Materials Project", "solid Zn₂V₂O₇ from the Materials Project", "solid Zn₂VO₄(OH) from the Materials Project"]}, "unpaired_electrons": {"+1": 0, "0": 1, "-1": 0}, "capture_of_a_carrier": {"charge_before": 0, "captures": "hole", "zero_phonon_line_eV": 2.7, "relaxation_energy_eV": 0.78, "mean_phonon_energy_meV": 80, "huang_rhys_factor": 9.8, "classical_barrier_to_nonradiative_capture_eV": 1.18, "emission_peak_if_radiative_eV": 1.92, "emission_width_at_300_K_eV": 0.61}}, "structure": {"cell": {"a": 5.113, "c": 8.162}, "sites": [["Ag", "2a", 0, 0, 0], ["Zn", "2b", 0, 0, 0.5], ["V", "2c", 0, 0.5, 0.25], ["O", "8g", 0.1582, 0.2746, 0.3704]], "relaxed_in": "r²SCAN", "starting_structure": "a calculated one from the Alexandria database"}, "ground_state": {"method": "r²SCAN", "program": "our DFT code", "energy_above_hull_meV_per_atom": 19, "magnetic_order": "none"}, "notes_on_the_results": {"notes": ["Aligned by the mean electrostatic potential, HSE06's valence-band top lies 0.79 eV below r²SCAN's, and its conduction-band bottom 0.55 eV above r²SCAN's, whose gap is 2.43 eV with the supercell's settings. Unless it is said below, a deep level stays put while those edges move, so its depth changes by that edge's shift.", "At a charge of +1, it has 1 O at 0.98 Å. At a charge of 0, with one unpaired electron and 84% of the atoms' spin on one V, it has 1 O at 0.97 Å. At a charge of −1, it has 1 Ag at 1.72 Å and 1 Zn at 1.78 Å, and one O atom has moved 0.7 Å away from it.", "By these energies the crystal can't form from O₂ at 1000 K and 1 bar (−1.10 eV for O), so, of the growths that its competing phases allow, the one that needs the least of that gas is taken, whether or not it is the best. These energies put the crystal 19 meV per atom above its competing phases of other formulas, which is within the functional's error, so it is taken as level with them, which narrows the chemical potentials' range or fixes them. From H₂ gas at 1000 K and 1 bar, whatever else that would form, H⁺ costs −1.39 eV with the Fermi level at the valence-band top.", "At a charge of 0 the defect can capture a hole from the valence-band top, which frees 2.70 eV. The atoms then move, by 2.6 amu^½ Å in mass-weighted distance, and give 0.78 eV to phonons, so the emission peaks at 1.92 eV. Of that relaxation, 0.24 eV is the correction for the cell's size, mostly for the ions' polarisation beyond it. The motion and its forces are only those within the cell. By the forces that set off that motion, the phonons' mean energy is 80 meV, and so the Huang–Rhys factor is 9.8. That makes the band 0.59 eV wide at half its height in the cold, and 0.61 eV at 300 K. The two states' parabolas cross 1.2 eV up, which is the classical barrier to capture without light. Any error in HSE06's gap passes into these energies. Stiff modes rule the phonons' mean energy, so the Huang–Rhys factor is a lower bound. The hole is taken from its band's edge, though by this method it first traps itself in this crystal, by 0.53 eV, which would lower the zero-phonon line by as much. In our tests in GaN, this method's emission peaks were 0.15 to 0.9 eV too low.", "Steam and hydrogen's other gaseous compounds are counted only as solids at 0 K, so in a crystal that hydrogen reduces easily the true formation energy is higher. With the Fermi level less than 0.73 eV above the valence-band top its energy is below zero, so it would form until it had pushed the Fermi level back.", "The level (0/−1) lies inside r²SCAN's own conduction band, and would leave the gap if it moved with that edge to HSE06's. Only its likeliest places were calculated, so a lower one may have been missed. Only the nearest neighbours are listed, so longer bonds may be left out. In such a compound of V, HSE06's gap may be too wide as well as too narrow, and the levels' depths err with it. The edges' error also passes into the formation energies of charged states, and of those with a shallow or localised carrier."], "on_the_method": {"known_error": "This sort of defect wasn't checked systematically, but donors' levels deeper than 0.1 eV were 0.4 eV from measured ones on average, and anion vacancies' 0.6 eV; formation energies were 0.5 eV off for Schottky and Frenkel pairs, nearly all in halides, and a like calculation of neutral oxygen vacancies was 0.8 eV off."}}, "run_times": {"this_property": ["Our DFT code, r²SCAN single point (7 atoms, 5×5×5 k-mesh): 8 s on 4 vCPUs (Intel Xeon).", "Our DFT code, HSE06 single point with band energies (7 atoms, 5×5×5 k-mesh, bands at 3 k-points): 27 s on 16 vCPUs (AMD EPYC).", "Our DFT code, r²SCAN single point with band energies (7 atoms, 6×6×6 k-mesh, bands at 4 k-points): 11 s on 4 vCPUs (Intel Xeon).", "Our DFT code, r²SCAN DFPT Γ-point phonons, permittivity and Born charges with their ground state (7 atoms, 128 k-points, further k-points of its own for the field's response): 17 s on 16 vCPUs (AMD EPYC).", "pydefect, finite-size charge corrections, 13 runs: 2 to 4 s each on 4 vCPUs, summing to 36 s.", "Its runs, timed or not, include those on the perfect crystal, and any on an element, but not those behind its hull of competing phases."]}}